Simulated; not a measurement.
{"formula": "HfZrAuIn", "space_group": "P4mm", "property": "optical response and colour of a metal", "method": {"name": "r²SCAN", "program": "dft", "known_error": "In our tests on 21 metals, its reflectance near 633 nm missed the measured one by 4 percentage points in the median, but by 19 to 28 in copper, TiN and AuAl₂, and in an earlier test by 38 in VN."}, "notes": ["The spectrum is that of independent particles, without local fields or spin–orbit coupling. The free electrons' damping isn't calculated, but taken as 0.1 eV. The transitions between bands are smeared by 0.1 eV, and their lifetimes, which would smooth peaks and dips, are left out.", "A reflectance is a flat surface's at normal incidence, and the colour is that of its mirror reflection in daylight. They and ε are means over polarisations. The film is free-standing and has that mean ε, and the sunlight is AM1.5G. The sphere is far smaller than the wavelength, and a value for a range is a mean over photon energy. The dip is the lowest clear local minimum from 390 to 750 nm, and its place is only rough.", "r²SCAN puts the filled d bands of Au too high, so any transitions from them begin too low, in a true metal by some tenths of an eV.", "The lowest plasmon is taken as the first energy at which ε₁ rises through zero with an ε₂ under 2, or under 5 if that zero is sharp. The strongest peak of energy loss can lie far higher. Over 8 eV ε₁ often grazes zero, so the plasmon can be many eV wide, and another zero could have counted. Its energy hasn't been tested against measurement."], "structure": {"cell": {"a": 3.122, "c": 8.387}, "sites": [["Hf", "1a", 0, 0, 0], ["Zr", "1a", 0, 0, 0.4704], ["Au", "1b", 0.5, 0.5, 0.2291], ["In", "1b", 0.5, 0.5, 0.7367]], "relaxed_in": "r²SCAN", "starting_structure": "a calculated one from the Alexandria database"}, "values": {"unscreened_plasma_energy_of_free_electrons_eV": 4.52, "least_unscreened_plasma_energy_over_polarisations_eV": 3.59, "polarisation_of_plasmon_and_onset": "across c", "lowest_plasmon_eV": 13.13, "interband_onset_eV": null, "reflectance_percent": {"450 nm": 44, "550 nm": 44, "633 nm": 50, "650 nm": 53}, "permittivity_at_633_nm": {"ε1": -2.3, "ε2": 13}, "dip_in_reflectance": {"wavelength_nm": 410, "reflectance_percent": 42}, "interband_ε2": {"0.5 eV": 64, "0.75 eV": 44, "1 eV": 40, "1.25 eV": 29, "1.5 eV": 21, "2 eV": 12, "3 eV": 12, "5 eV": 9.9}, "plasmonic_quality_−ε1/ε2_at_633_nm": 0.19, "colour_CIELAB": {"L*": 73, "a*": 3, "b*": 1, "C*": 3}, "sunlight_absorbed_by_an_opaque_piece_percent": 42, "daylight_through_a_10_nm_film_percent": 34, "width_of_hyperbolic_range_eV": 0.0, "absorption_of_a_small_sphere_in_water_um2_per_um3": {"400 to 700 nm": 18, "700 to 1350 nm": 5.8}, "mean_interband_ε2_from_800_to_2500_nm": 39}, "ground_state": {"method": "r²SCAN", "program": "dft", "energy_above_hull_meV_per_atom": 84, "magnetic_order": "none"}, "notes_on_the_results": {"notes": ["The free electrons' plasma energy is 4.52 eV (4.9 across c and 3.6 along c). The plasmon is given for light polarised across c, where the crystal conducts best. That polarisation's ε₁ first rises through zero at 2.12 eV, but with an ε₂ of 13 that is too damped to count as a plasmon. The lowest zero that is sharp, or has little loss, is the plasmon at 13.13 eV.", "Up to 8 eV, the mean ε₂ of the transitions between bands has local peaks of 11 at 5.4 eV and 9.2 at 6.8 eV. For light polarised across c, the ε₂ of the transitions between bands is already over 1 at 0.3 eV, the lowest energy that is looked at, so no onset is given. A clear window, in which it stays under 1 just above the plasmon, is looked for only where the plasmon lies under 5 eV.", "At 633 nm, depending on the polarisation, it reflects 52% across c and 46% along c, a contrast of 6 points.", "The absorption of a small sphere of it in water has no strong, clear peak between 0.5 and 5 eV, but rises to 44 μm² per μm³ by 5 eV. The sphere's plasmon needs ε₁ near −3.5 and a small ε₂.", "From 5.28 eV to 6.83 eV, ε₁ is negative for one polarisation and positive for another, and that is the widest of several such stretches. But to count as hyperbolic it has to be larger in size than ε₂ in both, and no such range is 0.05 eV wide. Within that stretch it comes nearest at 6.28 eV, where ε is −3.2 + 6.2i across c and 2.6 + 8.0i along c."]}, "run_times": {"this_property": ["r²SCAN single point with independent-particle optics (4 atoms, 726 k-points, 363-point k-mesh for the optics, 72 bands, k·p interpolation between the k-points): 41 s on 4 vCPUs (AMD EPYC)."]}}